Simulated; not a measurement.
{"formula": "C8H12N2O4", "space_group": "P-1", "property": "effective masses", "method": {"name": "r²SCAN+rVV10 without spin–orbit coupling or phonons, as the bare bands' conductivity masses, averaged over each edge's carriers at 300 K", "program": "The DFT code and BoltzTraP2 26.3.1"}, "notes": ["A carrier's mass is the harmonic mean over directions.", "The distance to the next band is the least at one k-point, among the states within 0.1 eV of the edge.", "A density-of-states mass gives the effective density of states at 300 K, and can lie under the conductivity mass where a band isn't parabolic.", "Values are capped at 50 mₑ. A heavier mass is only rough, and the interpolation's noise can make it far too light.", "Coordinates of k are in the reciprocal axes of the conventional cell.", "The remaining notes are on the crystal's structure and ground state.", "In a crystal of molecules, the gap in r²SCAN+rVV10 was typically 35 to 45% narrower than by G₀W₀ in our tests."], "structure": {"cell": {"a": 5.349, "b": 7.888, "c": 11.682, "alpha": 68.74, "beta": 87.71, "gamma": 90.5}, "sites": [["C", "2i", -0.008, 0.0478, 0.3783], ["C", "2i", 0.0148, 0.1653, 0.0073], ["C", "2i", 0.1572, 0.4064, 0.6516], ["C", "2i", 0.1878, 0.8956, 0.5552], ["C", "2i", 0.2007, 0.1043, 0.9465], ["C", "2i", 0.2998, 0.4593, 0.1933], ["C", "2i", 0.3453, 0.3122, 0.5991], ["C", "2i", 0.495, 0.6317, 0.851], ["H", "2i", -0.0134, 0.087, 0.2794], ["H", "2i", -0.0034, 0.3133, 0.6904], ["H", "2i", 0.0256, 0.2991, 0.0128], ["H", "2i", 0.0892, 0.5258, 0.5797], ["H", "2i", 0.1192, 0.4304, 0.1634], ["H", "2i", 0.2316, 0.4426, 0.7254], ["H", "2i", 0.2917, 0.4073, 0.2939], ["H", "2i", 0.3421, 0.8113, 0.5982], ["H", "2i", 0.363, 0.1892, 0.9024], ["H", "2i", 0.336, 0.6053, 0.1602], ["H", "2i", 0.4074, 0.8571, 0.869], ["H", "2i", 0.3863, 0.8553, 0.3607], ["O", "2i", 0.2934, 0.5586, 0.8962], ["O", "2i", 0.3536, 0.3236, 0.492], ["O", "2i", 0.4505, 0.1958, 0.1669], ["O", "2i", 0.4974, 0.2079, 0.6814], ["N", "2i", 0.1857, 0.9397, 0.9392], ["N", "2i", 0.1788, 0.9434, 0.4337]], "relaxed_in": "r²SCAN+rVV10", "starting_structure": "a measured one from the Crystallography Open Database"}, "values": {"electron_mass_mₑ": 7.4, "electron_masses_by_direction_mₑ": {"along a": 2.6, "at 7° from the normal to the ab plane": "over 50", "at 7° from b": "over 50"}, "electron_density_of_states_mass_mₑ": 9.0, "effective_density_of_conduction_states_at_300_K_per_cm3": 6.8e+20, "conduction_bottom_at": "zone-boundary point k = (0, 0.5, 0)", "distance_to_the_next_conduction_band_eV": 0.02, "hole_mass_mₑ": 19, "hole_masses_by_direction_mₑ": {"at 22° from the normal to the bc plane": 12, "at 12° from [110]": 16, "at 7° from the normal to the ab plane": "over 50"}, "hole_density_of_states_mass_mₑ": 10, "effective_density_of_valence_states_at_300_K_per_cm3": 7.9e+20, "valence_top_at": "zone-boundary point k = (0, 0, 0.5)", "distance_to_the_next_valence_band_eV": 0.0}, "ground_state": {"method": "r²SCAN+rVV10", "program": "dft", "energy_above_hull_meV_per_atom": 180, "magnetic_order": "none"}, "notes_on_the_results": {"notes": ["Electrons, whose edge lies at the zone-boundary point k = (0, 0.5, 0): 2.60 mₑ along a, 74 at 7° from the normal to the ab plane and 130 at 7° from b, with a harmonic mean of 7.38. Their density-of-states mass, with all bands and valleys, is 9.05 mₑ. At the edge's own wavevector, the next band lies 0.07 eV higher. Among the states within 0.1 eV of the edge, that vertical distance falls to about 0.02 eV.", "Holes, whose edge lies at the zone-boundary point k = (0, 0, 0.5): 12.0 mₑ at 22° from the normal to the bc plane, 16.1 at 12° from [110] and 110 at 7° from the normal to the ab plane, with a harmonic mean of 19.4. Their density-of-states mass, with all bands and valleys, is 9.97 mₑ. At the edge's own wavevector, the next band lies 0.07 eV lower. Among the states within 0.1 eV of the edge, that vertical distance falls to zero.", "The remaining notes are on the crystal's structure and ground state.", "Its volume ends 9% smaller than in the measured structure from which it began. The calculation leaves out thermal and zero-point expansion."], "on_the_method": {"known_error": "We have no test on crystals of molecules or on bands as narrow as its electrons' and holes', whose masses depend strongly on the functional, and whose real carriers often hop as small polarons."}}, "run_times": {"this_property": ["r²SCAN+rVV10 single point with band energies, 4 runs (52 atoms, 24 k-points): from 13 s (bands at 61 k-points) to 33 s (bands at 320 k-points) on 16 vCPUs (AMD EPYC), summing to 95 s.", "BoltzTraP2, band interpolation and Boltzmann transport (52 atoms, 8 bands, 260 irreducible k-points): 4 s on 4 vCPUs (AMD EPYC).", "Together these used 26 vCPU-minutes."]}}